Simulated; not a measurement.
{"formula": "Sr3BiAs", "space_group": "Pmmn", "property": "Seebeck coefficient against doping and temperature", "of": {"carriers": "electrons"}, "method": {"name": "Boltzmann equation at a constant relaxation time, on r²SCAN's bands with spin–orbit coupling and without rVV10", "program": "The DFT code and BoltzTraP2 26.3.1", "known_error": "In our tests on 18 doped crystals with gaps under 1 eV in r²SCAN, it missed 76 measured coefficients by 24 μV/K in the median, and nine in ten by under 100. Our checks add no k-points between the lines that a note describes, so a value can occasionally be off by several times what they show, above all where many bands cross near an edge, as in a supercell."}, "notes": ["Each mass is that of one parabolic band with as many electrons and the same conductivity or Seebeck coefficient. Those are of the electrons alone, and count the undoped crystal's own among them.", "The values without an axis are for grains of all orientations side by side.", "While one sign of carrier conducts, the coefficient depends on how the relaxation time changes with energy, and not on its length. The second set of values has scattering in proportion to the density of states, which in doped crystals missed measurements by more, nearly always falling short, and sometimes had the wrong sign.", "Doping only moves the Fermi level in the static crystal's bands, which is crude at 10²¹ per cm³. Phonon drag and polarons are left out, and whether the crystal can be so doped or so heated isn't calculated.", "The remaining notes are on the crystal's structure and ground state.", "Without spin–orbit coupling, the gap in r²SCAN+rVV10 of a compound of Pb, Bi or Po can be far wider than the real one, as it is in PbTe and Bi₂Te₃.", "With spin–orbit coupling a gap in r²SCAN+rVV10 is usually too narrow, so it needn't be nearer the real one than the gap without."], "caution": "Some of these results are doubtful; see the notes after them.", "values": {"net_doping_per_cm3": [1e+18, 1e+19, 1e+20, 1e+21], "seebeck_coefficient_microvolt_per_K": {"300 K": [-428, -239, -117, -78], "600 K": [-599, -406, -241, -124], "900 K": [-418, -496, -315, -153]}, "seebeck_coefficient_with_scattering_by_density_of_states_microvolt_per_K": {"300 K": [-367, -177, -31, -8], "600 K": [-474, -279, -101, -16], "900 K": [-324, -354, -172, -48]}, "seebeck_coefficient_by_axis_microvolt_per_K": {"a": {"300 K": [-416, -226, -97, -65], "600 K": [-567, -374, -210, -110], "900 K": [-330, -467, -291, -145]}, "b": {"300 K": [-434, -244, -106, -54], "600 K": [-575, -382, -210, -104], "900 K": [-161, -459, -288, -141]}, "c": {"300 K": [-441, -253, -148, -91], "600 K": [-646, -452, -283, -137], "900 K": [-659, -532, -342, -161]}}, "conductivity_over_relaxation_time_1e18_per_ohm_m_s": {"300 K": [0.051, 0.5, 4.4, 27], "600 K": [0.039, 0.38, 3.5, 25], "900 K": [0.053, 0.3, 2.8, 23]}, "conductivity_over_relaxation_time_by_axis_1e18_per_ohm_m_s": {"a": {"300 K": [0.071, 0.69, 5.3, 23], "600 K": [0.046, 0.45, 3.7, 22], "900 K": [0.057, 0.3, 2.8, 20]}, "b": {"300 K": [0.035, 0.35, 3.2, 13], "600 K": [0.025, 0.25, 2.2, 12], "900 K": [0.039, 0.17, 1.6, 11]}, "c": {"300 K": [0.046, 0.46, 4.6, 45], "600 K": [0.045, 0.45, 4.4, 42], "900 K": [0.063, 0.42, 4.1, 38]}}, "undoped_seebeck_coefficient_microvolt_per_K": {"600 K": -148, "900 K": -159}, "undoped_seebeck_coefficient_with_scattering_by_density_of_states_microvolt_per_K": {"600 K": -245, "900 K": -122}, "undoped_seebeck_coefficient_by_axis_microvolt_per_K": {"a": {"600 K": -107, "900 K": -40}, "b": {"600 K": 243, "900 K": 152}, "c": {"600 K": -752, "900 K": -633}}, "undoped_conductivity_over_relaxation_time_1e18_per_ohm_m_s": {"600 K": 0.0015, "900 K": 0.042}, "undoped_conductivity_over_relaxation_time_by_axis_1e18_per_ohm_m_s": {"a": {"600 K": 0.0018, "900 K": 0.048}, "b": {"600 K": 0.0016, "900 K": 0.039}, "c": {"600 K": 0.0011, "900 K": 0.038}}, "undoped_carriers_of_each_sign_per_cm3": {"600 K": 2.2e+16, "900 K": 8.5e+17}, "fermi_level_above_the_conduction_band_bottom_eV": {"300 K": [-0.06, 0.01, 0.11, 0.24], "600 K": [-0.2, -0.08, 0.05, 0.22], "900 K": [-0.36, -0.21, -0.03, 0.19]}, "conductivity_mass_in_electron_masses": {"300 K": [0.56, 0.57, 0.64, 1.0], "600 K": [0.73, 0.74, 0.82, 1.1], "900 K": [0.96, 0.96, 1.0, 1.2]}, "seebeck_mass_in_electron_masses": {"300 K": [0.6, 0.62, 0.94, 2.7], "600 K": [1.1, 1.2, 1.5, 2.4], "900 K": [1.7, 1.7, 1.8, 2.1]}, "highest_power_factor_over_relaxation_time_1e10_W_per_m_K2_s": {"300 K": 17, "600 K": 39, "900 K": 54}, "doping_at_that_power_factor_per_cm3": {"300 K": 8e+20, "600 K": 9e+20, "900 K": 9e+20}, "seebeck_coefficient_at_that_power_factor_microvolt_per_K": {"300 K": -88, "600 K": -130, "900 K": -159}, "with_a_coefficient_of_at_least_100_microvolt_per_K": {"highest_power_factor_over_relaxation_time_1e10_W_per_m_K2_s": {"300 K": 15}, "doping_at_that_power_factor_per_cm3": {"300 K": 5e+20}, "seebeck_coefficient_at_that_power_factor_microvolt_per_K": {"300 K": -100}}, "gap_of_these_bands_eV": 0.81}, "structure": {"origin_choice": 2, "cell": {"a": 4.816, "b": 7.645, "c": 9.748}, "sites": [["Sr", "2a", 0.25, 0.25, 0.0714], ["Sr", "4e", 0.25, 0.012, 0.6596], ["Bi", "2b", 0.25, 0.75, 0.1524], ["As", "2a", 0.25, 0.25, 0.3938]], "relaxed_in": "r²SCAN+rVV10", "starting_structure": "a guess, made by putting other elements into another crystal's structure, and relaxing or resizing it with learned potentials"}, "ground_state": {"method": "r²SCAN+rVV10", "program": "dft", "energy_above_hull_meV_per_atom": 0, "magnetic_order": "none"}, "notes_on_the_results": {"notes": ["The undoped crystal's own electrons and holes change the coefficient by 10 μV/K or more up to 10¹⁸ per cm³ at 900 K, and the second set's often at heavier doping and lower temperature too. Those values hang on the gap, and on giving electrons and holes the same relaxation time. r²SCAN usually makes a gap too narrow. HSE06 gives these bands a gap of 0.89 eV.", "The bands have a gap of 0.81 eV, against a gap of 1.10 eV without spin–orbit coupling.", "Within 0.3 eV of their bottom, the conduction bands have minima at Γ (one valley), at Γ (one valley, 0.08 eV higher) and at the zone-boundary point k = (0.5, 0.5, 0.5) (one valley, shared by 2 bands, 0.18 eV higher). Here k is in the reciprocal axes of the conventional cell. Valleys with a barrier of under 15 meV between them count as one. Where two bands cross, the interpolation can make the crossing look like a valley.", "The sums count the calculated bands' states within 1.2 eV of the band edges, with BoltzTraP2's limit on the Fermi function's argument (fd._FD_XMAX) set to 60. For the second set, our script finds the mean squared velocity at each energy in bins of 0.005 meV, on up to eight randomly shifted k-meshes.", "BoltzTraP2 interpolated the bands from 404 k-points that symmetry leaves distinct, and misses further points near the edges by about 1 meV. The crystal's lattice planes lie up to 9.7 Å apart, so each k-point near a band edge was put on a line of 12 across the zone, at right angles to those planes. As a check, the sums were repeated with lines of half as many, and with a Fourier series that is smoother from one line to the next, each time with other random shifts. That changes the given tables of Seebeck coefficients and conductivities by 1% or less, with a coefficient's size taken as at least 86 μV/K and at most 500.", "The undoped values hang on the gap, and the coefficient above all on the assumption that electrons and holes have the same relaxation time. At 600 K they hold only for a perfect crystal, since a real one's defects can outnumber so few carriers. At 300 K so few carriers cross the gap that they aren't given.", "The highest power factor is sought among the dopings of 10¹⁷ to 10²¹ per cm³ that give the coefficient the carriers' own sign, and leave the Fermi level within 0.5 eV of the gap. At 300 K its coefficient is under 100 μV/K in size, so the carriers' own conduction of heat would leave a poor thermoelectric.", "The remaining notes are on the crystal's structure and ground state.", "Learned potentials relaxed some other structures of this formula and put them higher, and DFT didn't calculate them, so one may still be lower."]}, "run_times": {"this_property": ["r²SCAN single point, 2 runs (10 atoms): 10 s (45 k-points) and 26 s (108 k-points) on 4 vCPUs (AMD EPYC).", "r²SCAN single point with band energies, 2 runs (10 atoms, 45 k-points): 13 s (bands at 15 k-points) and 21 s (bands at 55 k-points) on 4 vCPUs (AMD EPYC).", "r²SCAN+SOC single point with band energies, 4 runs (10 atoms, 45 k-points): from 9 s (bands at 4 k-points) to 48 s (bands at 106 k-points) on 16 vCPUs (AMD EPYC), summing to 1.8 min.", "r²SCAN+SOC single point with band energies, 2 runs (10 atoms, 45 k-points): 42 s (bands at 135 k-points) and 48 s (bands at 136 k-points) on 16 vCPUs (Intel Xeon).", "BoltzTraP2, band interpolation and Boltzmann transport, 3 runs (10 atoms, 10 bands): from 9 s to 13 s (both of those: 404 irreducible k-points) on 4 vCPUs (AMD EPYC), summing to 34 s.", "BoltzTraP2, band interpolation and search for valleys (10 atoms, 10 bands, 139 irreducible k-points): 6 s on 4 vCPUs (AMD EPYC).", "Together these used 60 vCPU-minutes."]}}